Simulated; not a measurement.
{"formula": "Rb2AgNbS4", "space_group": "Fddd", "property": "point defect", "of": {"defect": "Ag on Rb's site"}, "method": {"name": "r²SCAN+rVV10 supercell at one k-point, searched from several starting structures in PBEsol, corrected for its size, and set against HSE06's band edges", "program": "VASP 6.6.1, with our DFT code for the band edges and the permittivity, and pydefect 0.10.1 for the correction"}, "notes": ["Charges from +4 to −2 were calculated, in a supercell of 48 atoms whose images lie 11.1 Å apart. There, at one mean-value k-point, away from Γ, VASP relaxed 23 defect structures with PBEsol, and then, with r²SCAN+rVV10, the best at each charge that the defect held. A relaxation stops, often at its first step in the second functional, once it is predicted to gain under 4 meV more in the first or 8 meV in the second, and that gain is counted. One that runs out of steps may have up to 50 meV left. The size correction (after Kumagai and Oba) uses a static permittivity of 5.6 to 7.9 by axis.", "An electron that might trap itself beside it wasn't sought. Only the nearest neighbours are listed, so longer bonds may be left out.", "The remaining notes are on the crystal's structure and ground state.", "r²SCAN+rVV10 puts Cu's and Ag's filled d levels too high, so such a compound's gap is typically 0.6 to 1.1 eV too narrow, and can close."], "caution": "Some of these results are doubtful; see the notes after them.", "values": {"stable_charges": null, "transition_levels": null, "formation_energy_with_fermi_level_at_valence_band_top_eV": null, "formation_energy_with_fermi_level_in_mid_gap_eV": null}, "structure": {"origin_choice": 2, "cell": {"a": 5.906, "b": 13.459, "c": 23.266}, "sites": [["Rb", "16g", 0.125, 0.125, 0.4443], ["Ag", "8a", 0.125, 0.125, 0.125], ["Nb", "8b", 0.125, 0.125, 0.625], ["S", "32h", 0.0917, 0.2737, 0.9322]], "relaxed_in": "r²SCAN+rVV10", "starting_structure": "a measured one from the Crystallography Open Database"}, "ground_state": {"method": "r²SCAN+rVV10", "program": "our DFT code", "energy_above_hull_meV_per_atom": 0, "magnetic_order": "none"}, "notes_on_the_results": {"notes": ["The band edges are HSE06's, by our DFT code, 3.1 eV apart. Aligned by the mean electrostatic potential, HSE06's valence-band top lies 0.38 eV below r²SCAN+rVV10's, and its conduction-band bottom 0.31 eV above r²SCAN+rVV10's, whose gap is 2.45 eV with the supercell's settings. Unless it is said below, a deep level stays put while those edges move, so its depth changes by that edge's shift.", "The defect's levels aren't settled, since at a charge of +4 and +3 the whole cell rearranged. Started from the same rearrangement, the perfect supercell gains nothing that matters in PBEsol, so the rearrangement is the defect's own, and reaches too far for this cell.", "The study goes on without counting those runs of the defect, so none of the numbers below is settled. That leaves no calculated state at a charge of +4 and +3, though one there may be stable. It may lie far lower, so any formation energy below may be far too high, and any charge beyond those that were calculated is a guess. As the Fermi level rises through the gap, the defect's charge goes from +1 to 0, then −1. (+1/0) lies 0.29 eV above the valence-band top and 2.84 eV below the conduction-band bottom: its hole traps itself on and around one Ag (one with 4 S neighbours). That comes from the closed shell's own orbital, counted from the band edge, which avoids the self-interaction that spreads such a carrier. This level moves with that edge, so HSE06's shift is no part of its depth. In our tests a carrier that spreads this far over its neighbours came out 0.2 to 0.3 eV too deep in a cell of the usual size. This study doesn't try the perfect crystal, which may trap a hole as deeply by itself. (0/−1) lies 2.80 eV above the valence-band top and 0.33 eV below the conduction-band bottom.", "At a charge of 0, it has 4 S at 2.44 to 3.58 Å and 1 Nb at 3.92 Å, where Rb had 8 S at 3.42 to 3.74 Å, 2 Ag at 4.01 Å and 2 Nb at 4.01 Å (of which 2 Ag are now 4.85 to 4.96 Å away, 1 Nb is now 5.59 Å away and 4 S are now 4.58 to 5.28 Å away), and lies 1.8 Å off the site. At a charge of −1, with one unpaired electron and 75% of the atoms' spin on two Nb, it has 4 S at 2.45 to 3.46 Å and 1 Nb at 4.05 Å, where Rb had 8 S at 3.42 to 3.74 Å, 2 Ag at 4.01 Å and 2 Nb at 4.01 Å (of which 2 Ag are now 4.87 to 4.96 Å away, 1 Nb is now 5.58 Å away and 4 S are now 4.68 to 5.28 Å away), and lies 1.8 Å off the site. At a charge of +1 the defect has the trapped hole. 29% of its orbital is on one Ag, with 50% in all on four S nearby. The Ag's 4 bonds to S, of 2.52 to 2.55 Å, shorten by 0.06 Å.", "Formation energy, not settled: 0.87 eV with the Fermi level in mid-gap (0.57 eV at the valence-band top and 0.54 eV at the conduction-band bottom), under the conditions of growth that favour the defect most, with chemical potentials, counted from the elements at 0 K, of 0.00 eV for Ag and −2.51 eV for Rb, in equilibrium with solid Rb₃Ag₃Nb₂S₈ (structure by analogy). Under the conditions that favour it least, it costs 0.24 eV more.", "At a charge of −1 the defect can capture a hole from the valence-band top, which frees 2.80 eV. Its luminescence isn't settled, since its levels aren't, so these numbers are only for information. The atoms then move, by 3.0 amu^½ Å in mass-weighted distance, and give 0.23 eV to phonons, so the emission peaks at 2.58 eV. Of that relaxation, 0.13 eV is the correction for the cell's size, mostly for the ions' polarisation beyond it. The motion and its forces are only those within the cell. By the forces that set off that motion, the phonons' mean energy is 36 meV, and so the Huang–Rhys factor is 6.2. That makes the band 0.21 eV wide at half its height in the cold, and 0.27 eV at 300 K. The two states' parabolas cross 7.4 eV up, which is the classical barrier to capture without light. Any error in HSE06's gap passes into these energies.", "At a charge of +4 and +3 at least one starting structure didn't settle, or rearranged the whole cell, and is left out. Where Ag has a partly filled d or f shell, its levels are less sure, since r²SCAN misplaces such a shell.", "These further numbers aren't settled. States at a charge of +4 and +3 aren't counted, since the whole cell rearranged. If they are counted, then by r²SCAN+rVV10's own states, at +4, +3, +2, +1, 0, −1 and −2, without the trapped one, the uncounted state at a charge of +4 misses being stable by 2.21 eV, and the uncounted state at a charge of +3 misses being stable by 1.21 eV."], "on_the_method": {"known_error": "This sort of defect wasn't checked systematically, but donors' levels deeper than 0.1 eV were 0.4 eV from measured ones on average, and anion vacancies' 0.6 eV; formation energies were 0.5 eV off for Schottky and Frenkel pairs, nearly all in halides, and a like calculation of neutral oxygen vacancies was 0.8 eV off."}}, "run_times": {"this_property": ["Our DFT code, r²SCAN single point, 2 runs (16 atoms): 11 s (20 k-points) and 24 s (120 k-points) on 4 vCPUs (AMD EPYC).", "Our DFT code, r²SCAN single point with band energies (16 atoms, 20 k-points, bands at 64 k-points): 11 s on 16 vCPUs (AMD EPYC).", "Our DFT code, r²SCAN single point with band energies (16 atoms, 20 k-points, bands at 20 k-points): 22 s on 4 vCPUs (AMD EPYC).", "Our DFT code, HSE06 single point with band energies (16 atoms, 24 k-points, bands at 2 k-points): 3.4 min on 16 vCPUs (AMD EPYC).", "Our DFT code, r²SCAN single point with band energies (16 atoms, 75 k-points, bands at 4 k-points): 19 s on 4 vCPUs (AMD EPYC).", "Our DFT code, r²SCAN DFPT Γ-point phonons, permittivity and Born charges with their ground state (16 atoms, 40 k-points, further k-points of its own for the field's response): 55 s on 16 vCPUs (AMD EPYC).", "pydefect, finite-size charge corrections, 32 runs: 2 to 4 s each on 4 vCPUs, summing to 79 s.", "Its runs, timed or not, include those on the perfect crystal, and any on an element, but not those behind its hull of competing phases."]}}